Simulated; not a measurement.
{"formula": "K2Ag2GeS4", "space_group": "Fddd", "property": "electronic permittivity and Born charges", "method": {"name": "HSE06 perturbation theory, with the ions held, on the structure from r²SCAN", "program": "dft", "known_error": "In our tests of HSE06 on 19 crystals without moments, the electronic permittivity was typically 2% from the measured one, and at worst 35% too low."}, "notes": ["The indices and the reflectance, at normal incidence, hold well below the gap and above the vibrations, and the polarisability is by Clausius and Mossotti's relation. A single permittivity is a mean over directions, and the single index and the reflectance follow from the mean electronic permittivity. The principal indices are listed lowest first, and the birefringence is their spread.", "Tensors have x along a and y in the plane of a and b, and a Born tensor is that of the atom at its site's listed position, with a row for each direction of the field.", "The structure's stability wasn't tested in HSE06.", "The remaining notes are on the crystal's structure and ground state.", "The crystal's relaxation began in space group C2/c with 18 atoms in the primitive cell, and ended within 0.03 Å of the higher symmetry of space group Fddd.", "r²SCAN puts Cu's and Ag's filled d levels too high, so such a compound's gap is typically 0.6 to 1.1 eV too narrow, and can close."], "caution": "Some of these results are doubtful; see the notes after them.", "structure": {"origin_choice": 2, "cell": {"a": 6.378, "b": 13.378, "c": 21.075}, "sites": [["K", "16g", 0.125, 0.125, 0.3123], ["Ag", "16g", 0.125, 0.125, 0.5516], ["Ge", "8a", 0.125, 0.125, 0.125], ["S", "32h", 0.0668, 0.273, 0.4357]], "relaxed_in": "r²SCAN", "starting_structure": "a measured one from the Crystallography Open Database"}, "values": {"electronic_permittivity": 4.52, "refractive_index": 2.13, "principal_refractive_indices": [2.035, 2.166, 2.174], "birefringence": 0.139, "reflectance_below_the_gap": 0.13, "electronic_polarisability_Å3_per_formula_unit": 29.0, "electronic_permittivity_tensor": [[4.73, 0, 0], [0, 4.14, 0], [0, 0, 4.69]], "born_charges_e": [{"site": "K", "mean": 1.27, "tensor": [[1.22, -0.01, 0], [-0.08, 1.35, 0], [0, 0, 1.24]]}, {"site": "Ag", "mean": 0.82, "tensor": [[0.83, 0.31, 0], [0.09, 0.63, 0], [0, 0, 0.99]]}, {"site": "Ge", "mean": 2.8, "tensor": [[3.49, 0, 0], [0, 2.25, 0], [0, 0, 2.66]]}, {"site": "S", "mean": -1.74, "tensor": [[-1.9, 0.32, -0.42], [0.24, -1.55, 0.43], [-0.47, 0.46, -1.78]]}]}, "ground_state": {"method": "r²SCAN", "program": "dft", "energy_above_hull_meV_per_atom": 0, "magnetic_order": "none"}, "notes_on_the_results": {"notes": ["Those differ slightly, which adds to the error of any difference between the runs, and can by itself fail a check.", "The field's k-mesh was a little too coarse. So HSE06's response is corrected by two thirds of the change that r²SCAN shows from that mesh to a converged one, since HSE06's electronic permittivity changed by about that share in our tests. Uncorrected, the mean electronic permittivity is 4.43."]}, "run_times": {"this_property": ["HSE06 single point (18 atoms, 12 k-points): 21 s on 16 vCPUs (AMD EPYC).", "HSE06 DFPT permittivity and Born charges with their ground state (18 atoms, 12 k-points): 13 min on 32 vCPUs (AMD EPYC).", "r²SCAN DFPT permittivity and Born charges with their ground state (18 atoms, 12 k-points): 1.7 min on 16 vCPUs (AMD EPYC).", "r²SCAN DFPT permittivity and Born charges with their ground state (18 atoms, 48 k-points, further k-points of its own for the field's response): 75 s on 16 vCPUs (AMD EPYC).", "Together these used 7.8 vCPU-hours."]}}